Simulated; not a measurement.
{"formula": "ThAgPO", "space_group": "P4/nmm", "property": "dielectric response", "method": {"name": "r²SCAN perturbation theory, at 0 K", "program": "dft", "known_error": "In our tests against measurements, in r²SCAN, electronic permittivities over 5, in transition metals' compounds, were typically 16% too high (12 crystals), and static ones over 40 were from 6 to 130% too high, the largest worst (8, mostly measured at room temperature)."}, "notes": ["The indices and the reflectance, at normal incidence, hold well below the gap and above the vibrations, and the polarisability is by Clausius and Mossotti's relation. A single permittivity is a mean over directions, and the single index and the reflectance follow from the mean electronic permittivity. The principal indices are listed lowest first, and the birefringence is their spread.", "Tensors have x along a and y in the plane of a and b, and a Born tensor is that of the atom at its site's listed position, with a row for each direction of the field.", "The listed frequencies are harmonic, at Γ and transverse, with each degenerate set given once. Stability away from Γ wasn't calculated.", "The values leave out spin–orbit coupling.", "The remaining notes are on the crystal's structure and ground state.", "r²SCAN puts Cu's and Ag's filled d levels too high, so such a compound's gap is typically 0.6 to 1.1 eV too narrow, and can close."], "caution": "Some of these results are doubtful; see the notes after them.", "structure": {"origin_choice": 2, "cell": {"a": 3.973, "c": 8.843}, "sites": [["Th", "2c", 0.25, 0.25, 0.3467], ["Ag", "2a", 0.75, 0.25, 0], ["P", "2c", 0.25, 0.25, 0.7989], ["O", "2b", 0.75, 0.25, 0.5]], "relaxed_in": "r²SCAN", "starting_structure": "a calculated one from the Materials Project"}, "values": {"static_permittivity": 40.1, "electronic_permittivity": 12.8, "ionic_permittivity": 27.2, "refractive_index": 3.58, "principal_refractive_indices": [3.157, 3.777, 3.777], "birefringence": 0.62, "reflectance_below_the_gap": 0.318, "electronic_polarisability_Å3_per_formula_unit": 13.3, "static_permittivity_tensor": [[44.1, 0, 0], [0, 44.1, 0], [0, 0, 32.0]], "electronic_permittivity_tensor": [[14.3, 0, 0], [0, 14.3, 0], [0, 0, 9.97]], "born_charges_e": [{"site": "Th", "mean": 6.91, "tensor": [[6.74, 0, 0], [0, 6.74, 0], [0, 0, 7.24]]}, {"site": "Ag", "mean": 0.66, "tensor": [[0.82, 0, 0], [0, 0.82, 0], [0, 0, 0.33]]}, {"site": "P", "mean": -3.5, "tensor": [[-4.15, 0, 0], [0, -4.15, 0], [0, 0, -2.19]]}, {"site": "O", "mean": -4.07, "tensor": [[-3.41, 0, 0], [0, -3.41, 0], [0, 0, -5.38]]}], "infrared_active_frequencies_cm-1": [58, 102, 170, 203, 281, 447], "permittivity_that_each_adds": [0.6, 1.22, 16.5, 4.54, 2.8, 1.57], "other_optical_frequencies_cm-1": [67, 86, 147, 159, 226, 293, 330, 440], "highest_polar_longitudinal_frequency_cm-1": 566}, "ground_state": {"method": "r²SCAN", "program": "dft", "energy_above_hull_meV_per_atom": 0, "magnetic_order": "none"}, "notes_on_the_results": {"notes": ["The k-mesh may be coarse for the vibrations. It wasn't refined further, since a small error in their forces would change the static permittivity by under 4%.", "The least direct gap is only 0.48 eV in r²SCAN, whose gaps are usually too narrow, so the electronic permittivity and the figures that grow with it may be too large. In our tests r²SCAN's ε∞ was 7% above measurement in GaAs, but 29% in Cu₂O, whose band edge has d states.", "Of the 27.2 that the ions add to the mean permittivity, 16.5 comes from the vibration at 170 cm⁻¹ (kinetic energy 85% P), 4.54 from that at 203 cm⁻¹ (76% P and 11% O) and 2.80 from that at 281 cm⁻¹ (90% O). The lowest vibration that adds 0.1 or more is at 58 cm⁻¹ (70% Ag and 29% Th), and adds 0.60. The polar vibrations' mean frequency, weighted by what each adds and taken over inverse squares, is 163 cm⁻¹.", "The lowest optical vibration's kinetic energy is 70% Ag and 29% Th, and the highest one's 85% O and 13% P.", "With so narrow a gap the electronic permittivity can be far off.", "The structure's symmetry forbids piezoelectricity."]}, "run_times": {"this_property": ["r²SCAN DFPT Γ-point phonons, permittivity and Born charges with their ground state (8 atoms, 294 k-points, further k-points of its own for the field's response): 76 s on 16 vCPUs (AMD EPYC)."]}}